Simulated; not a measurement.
{"formula": "K2Co3(SO4)3(OH)2·2H2O", "space_group": "Cmc2_1", "property": "orbital make-up of the electronic states", "method": {"name": "r²SCAN+U (U = 2.3 eV on Co), with Löwdin's projections of the states", "program": "our DFT code", "known_error": "In our tests on eleven compounds of Cr to Ni, VASP's U, which acts on other orbitals than our DFT code's, gave the d states 1 to 9 points more of the valence edge, in one made the lowest empty state another band's, and moved the d states' centre up by up to 0.4 eV and the anion's p down by up to 0.6 in the five where those were compared, while another choice of orbitals often changes a share by 10 to 60% of itself."}, "notes": ["Our DFT code projects the states on free atoms' orbitals, made orthogonal by Löwdin's method, and our own script averages over energy, so counts and shares are approximate.", "A shell's centre is the mean energy of the middle 80% of its filled states, over all its element's atoms, and its marks are the means around their 10% and 90% points. Its count includes its share of the bonds, so a formally empty shell has one too.", "What a shell has below the lowest energy that is counted, as in the 2s bands of N, O and F, is left out, so its count can be short.", "Energies are from the valence-band top, and states are counted down to −12 eV, or −17 for K 3p. A shell may have gaps between its marks, so its centre is a mean and needn't be a level. Weight in a distant band can pull a mark far out, and the centre too.", "The U lowers the filled states of the shell that it acts on and raises the empty ones, so these figures depend on its size.", "The shares of the highest filled and the lowest empty state are means over any states that are degenerate with them. Those within 0.3 eV can differ, since a flatter band nearby can outweigh that state.", "The rest of the states lies in shells that aren't named, such as most elements' outer s, or in no orbital, as between the atoms. Most metals' empty p shells aren't projected on, so their neighbours' counts and shares take in part of that weight.", "The remaining notes are on the crystal's structure and ground state.", "In our tests on oxides, the gap in r²SCAN with a U missed measured ones by 0.5 eV on average, and was about as often too wide as too narrow.", "r²SCAN+U can choose the wrong magnetic order, or give one to a crystal that really has none."], "caution": "The crystal's structure or ground state is in some doubt; see the notes after the results.", "values": {"filled_shells": {"K 3p": {"electrons_per_atom": 6.0, "centre_eV": -12.06, "lower_mark_eV": -12.1, "upper_mark_eV": -12.0}, "Co 3d": {"electrons_per_atom": 7.2, "centre_eV": -2.29, "lower_mark_eV": -5.1, "upper_mark_eV": -0.3}, "H 1s": {"electrons_per_atom": 0.3, "centre_eV": -7.45, "lower_mark_eV": -8.9, "upper_mark_eV": -4.8}, "S 3p": {"electrons_per_atom": 1.2, "centre_eV": -6.96, "lower_mark_eV": -7.8, "upper_mark_eV": -4.4}, "O 2p": {"electrons_per_atom": 5.0, "centre_eV": -3.86, "lower_mark_eV": -7.7, "upper_mark_eV": -1.2}}, "shares_within_0.3_eV_of_the_valence_band_top_percent": {"Co 3d": 70, "O 2p": 29, "the rest": 2}, "shares_within_0.3_eV_of_the_conduction_band_bottom_percent": {"Co 3d": 96, "O 2p": 3, "the rest": 1}, "shares_of_the_highest_filled_state_percent": {"Co 3d": 55, "O 2p": 43, "the rest": 2}, "shares_of_the_lowest_empty_state_percent": {"Co 3d": 96, "O 2p": 2, "the rest": 2}, "other_spins_edge_below_the_valence_band_top_eV": 0.02, "other_spins_edge_above_the_conduction_band_bottom_eV": 0.09, "top_and_bottom_have_opposite_spins": false}, "structure": {"cell": {"a": 17.808, "b": 7.582, "c": 9.752}, "sites": [["K", "8b", 0.1928, 0.0462, 0], ["Co", "4a", 0, 0.1976, 0.2626], ["Co", "8b", 0.0862, 0.4663, 0.5472], ["H", "4a", 0, 0.2024, 0.5126], ["H", "4a", 0, 0.4718, 0.7623], ["H", "8b", 0.0868, 0.1734, 0.7061], ["H", "8b", 0.1662, 0.2626, 0.7118], ["S", "4a", 0, 0.1822, 0.9419], ["S", "8b", 0.1755, 0.3031, 0.2751], ["O", "4a", 0, 0.0625, 0.0619], ["O", "4a", 0, 0.0782, 0.8125], ["O", "4a", 0, 0.312, 0.4614], ["O", "4a", 0, 0.4528, 0.1826], ["O", "8b", 0.0682, 0.2932, 0.942], ["O", "8b", 0.1168, 0.1628, 0.2684], ["O", "8b", 0.1239, 0.2353, 0.6506], ["O", "8b", 0.1598, 0.4264, 0.3882], ["O", "8b", 0.1778, 0.3985, 0.142], ["O", "8b", 0.2485, 0.2177, 0.2995]], "relaxed_in": "r²SCAN+U (U = 2.3 eV on Co)", "starting_structure": "a measured one from the Crystallography Open Database"}, "ground_state": {"method": "r²SCAN+U", "program": "our DFT code", "energy_above_hull_meV_per_atom": 0, "magnetic_order": "ferrimagnetic", "kind_of_order_is_decided_in_this_method": false}, "notes_on_the_results": {"notes": ["The highest energy at which K 3p holds most of the states is −12.00 eV, and the next band begins 1.50 eV above that.", "The remaining notes are on the crystal's structure and ground state.", "The magnetic order is undecided, since the lowest states are too close to rank with confidence.", "The electrons with a U may settle in several states, and this is the lowest that a search found in this cell."]}, "run_times": {"this_property": ["Our DFT code, r²SCAN+U single point with density of states (60 atoms, 48 k-points, 384-point k-mesh for the density of states, spin-polarised): 13 min on 16 vCPUs (AMD EPYC)."]}}